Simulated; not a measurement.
{"material": "amorphous SiO₂/largely crystalline HfO₂ with an oxide layer of 50% Dy and 50% Lu", "family": "dipole layers between amorphous silica and largely crystalline hafnia", "design": {"dopant": "Lu", "codopant": "Dy", "share": 50}, "added_cations_1e14_per_cm2": {"Dy": 3.63, "Lu": 3.63}, "method": "Learned potentials made this structure. NEP89 quenched the two films, and PET-MAD relaxed them, and then, with every mass set to 25 u, melted the middle of the stack at 5000 K, held it at 3200 K for 4.5 ps, cooled it to 1400 K in 9 ps and then to 100 K, and relaxed it. r²SCAN in our DFT code at 500 eV (PAW, Γ point, dipole correction) then relaxed it for up to 12 steps, towards 0.12 eV/Å. Atoms tagged 0 stayed where the potentials put them, and those tagged 2 moved as one body. The undoped stacks' and crystalline oxides' values were calculated beforehand in our DFT code, with the same PAW files. A threshold shift is the vacuum step of a blank, which is the same stack with a layer of HfO₂, less this stack's. The learned potential is poor for open 4f shells, so it melted Y in place of Dy, and only the DFT relaxation tells the two apart. There Dy is trivalent, with its 4f electrons held in the core, so their levels are left out of the gap.", "check_against_measurements": "This method missed its check: for six elements, differences between mean shifts were 0.32 V off, where 0.25 was allowed and predicting no change gives 0.44. That supports a large change's direction, and not its size. The other quantities are unchecked. Measured with Dy alone, in other stacks: about −0.25 V from a 1 nm cap, of which an unknown share reached the interface (Van Elshocht et al., Journal of Vacuum Science and Technology B 27, 209, 2009). No measured shift was compared for Lu.", "limits": "There is no silicon channel, gate metal or fixed charge, and the layer was put at the interface by hand. The potentials have no explicit long-range electrostatics. PET-MAD's energies favour large dipoles more than r²SCAN's do, so it probably exaggerates differences between layers. The slab's free faces can set its gap. The melt's height is fixed by an assumed volume for each oxide, which the added thickness mostly repeats.", "note": "This is one small glass. Its step scatters from glass to glass by 0.6 to 1.2 V, depending on the layer, so only the mean of many is a prediction. A state's shares are as our DFT code divides it among the atoms, and another division would give other shares.", "caution": "Some of these results are doubtful; see the notes after them.", "zero_of_the_shifts": "The blank only adds HfO₂ to HfO₂, which should shift nothing, yet its vacuum step lies 0.26 ± 0.05 V from that of the stack with no layer, for an unknown cause. So the zero of these shifts is unsure by about that much, and those from the blank were mostly more negative than the measured ones.", "threshold_shift_of_all_cells_V": {"mean": -0.386, "standard_error": 0.072, "cells": 128, "mean_from_the_stack_with_no_layer": -0.121}, "r2SCAN": {"vacuum_step_hafnia_less_silica_eV": -0.714, "slab_gap_eV": 4.075, "highest_filled_state_shares": {"O": 0.95, "Si": 0.0, "Hf": 0.05, "Dy": 0.0, "Lu": 0.0}, "lowest_empty_state_shares": {"O": 0.51, "Si": 0.46, "Hf": 0.02, "Dy": 0.01, "Lu": 0.01}, "threshold_shift_V": -0.652, "largest_force_left_eV_per_angstrom": 0.092, "dopants": {"Dy": {"effective_coordination_number": 5.75, "oxygen_bond_angstrom": 2.311, "share_of_its_oxygens_on_Si": 0.5, "share_of_its_oxygens_on_Hf": 0.6}, "Lu": {"effective_coordination_number": 5.56, "oxygen_bond_angstrom": 2.234, "share_of_its_oxygens_on_Si": 0.32, "share_of_its_oxygens_on_Hf": 0.68}}, "Si_O_Si_bridges": 42, "oxygens_on_one_Si": 12, "O_O_bonds": 0}, "structure_from_the_learned_potentials": {"cell_angstrom": [10.5, 10.5, 29.0], "elements": "O O O O O Si Si O Si Si Si Si O O O O O O Si O O O Si O Si Si O Si Si O O O O O O Si O O O O Si O O O O Si Si Si O O O Si Si Si O O O O O O O Si O O O Si O O Si Si O O Hf O O O Hf Hf O O O O Hf O O Hf O O Hf O Hf O O O Hf O O O O O Hf Hf O O O O O O O Hf O O O O O O O Hf Hf Hf Hf O O O O O Hf O O Hf Hf O O Hf Hf O O Hf Hf O Hf Hf O O O O O Dy O Lu O O O Lu Lu O Dy O O Dy Dy O Lu O", "tags": "00011101110100101100001110110011101000110001010010101100001001111000111112211211212111211122221112222112222221121112112221112222221211211211122111111111111111111111", "positions_angstrom": [[0.65, 7.372, 8.558], [7.923, 1.244, 8.787], [8.606, 9.774, 5.774], [9.326, 2.45, 11.843], [3.068, 10.033, 10.623], [8.115, 6.177, 9.77], [7.054, 9.508, 6.216], [6.957, 6.418, 10.945], [8.005, 3.038, 9.25], [5.477, 7.108, 11.343], [3.577, 5.791, 7.149], [2.882, 9.347, 15.612], [9.646, 9.429, 8.081], [1.666, 3.479, 5.222], [9.108, 7.454, 10.037], [0.365, 2.667, 7.32], [7.29, 3.738, 13.063], [5.331, 8.678, 11.037], [6.63, 6.561, 6.952], [2.725, 1.775, 6.843], [2.504, 6.864, 6.55], [7.392, 6.573, 8.396], [0.184, 1.724, 12.332], [1.053, 1.258, 11.062], [5.98, 0.542, 13.539], [6.426, 0.661, 8.524], [5.467, 0.455, 9.82], [7.701, 2.537, 12.102], [10.016, 9.482, 6.513], [9.395, 3.806, 5.449], [7.088, 2.812, 10.57], [8.593, 4.623, 9.855], [2.802, 8.32, 16.871], [0.58, 0.2, 6.33], [3.681, 3.338, 13.569], [1.262, 1.297, 7.333], [8.175, 3.65, 7.762], [7.003, 2.709, 5.523], [2.804, 4.173, 11.073], [4.292, 6.31, 10.608], [0.353, 3.848, 6.173], [1.536, 0.612, 8.762], [5.041, 6.431, 7.24], [1.284, 2.801, 12.967], [3.737, 4.37, 6.403], [4.653, 10.166, 10.979], [5.783, 1.675, 5.832], [3.136, 2.977, 5.838], [7.231, 1.058, 12.601], [4.432, 2.27, 5.105], [4.737, 0.412, 12.432], [7.929, 3.869, 6.176], [2.867, 5.607, 10.246], [1.569, 0.004, 10.232], [6.676, 9.743, 7.789], [6.801, 7.912, 6.047], [5.627, 1.62, 7.466], [6.175, 0.134, 5.39], [5.619, 6.822, 12.923], [0.434, 5.36, 6.79], [0.163, 8.031, 6.097], [10.168, 8.419, 9.27], [0.496, 9.281, 10.368], [5.884, 1.613, 14.787], [3.369, 8.228, 14.517], [0.928, 6.899, 7.003], [2.892, 5.455, 8.58], [7.207, 5.324, 6.065], [2.494, 3.894, 12.661], [0.798, 6.299, 12.405], [1.635, 6.433, 10.963], [9.824, 5.721, 12.284], [10.484, 3.568, 17.128], [1.601, 0.07, 21.882], [10.345, 8.176, 23.892], [6.811, 6.684, 20.212], [5.314, 7.298, 14.866], [3.348, 1.487, 22.366], [3.357, 1.102, 20.081], [10.425, 1.468, 20.279], [6.85, 0.117, 23.837], [6.317, 8.129, 16.514], [10.346, 6.736, 22.369], [8.477, 7.491, 14.161], [9.909, 4.22, 19.158], [8.583, 5.637, 19.813], [5.097, 7.85, 22.079], [8.796, 10.24, 15.833], [1.419, 0.255, 19.683], [4.792, 8.84, 19.391], [5.098, 9.323, 23.467], [8.609, 5.322, 21.883], [3.348, 0.118, 23.838], [8.594, 7.848, 22.081], [3.448, 2.525, 18.134], [1.773, 1.086, 17.923], [7.216, 4.182, 19.546], [6.844, 8.176, 23.895], [5.097, 2.602, 22.075], [6.849, 5.366, 23.838], [5.098, 4.073, 23.466], [1.688, 5.036, 19.704], [4.02, 5.865, 15.393], [10.35, 5.367, 23.842], [3.348, 5.368, 23.84], [3.348, 8.178, 23.893], [8.609, 0.07, 21.883], [1.6, 5.32, 21.883], [10.35, 0.116, 23.84], [0.129, 7.874, 18.371], [1.787, 8.764, 19.437], [8.598, 2.599, 22.08], [3.237, 6.372, 20.247], [10.276, 9.85, 18.455], [1.711, 3.806, 18.065], [1.597, 7.848, 22.082], [8.541, 7.094, 18.273], [3.324, 7.659, 18.705], [3.346, 6.738, 22.368], [6.845, 6.737, 22.369], [1.598, 9.323, 23.468], [6.897, 9.898, 18.48], [9.21, 2.028, 17.617], [9.959, 5.09, 16.055], [5.102, 0.074, 21.882], [10.35, 2.926, 23.89], [8.598, 9.322, 23.468], [6.846, 2.927, 23.891], [1.601, 2.599, 22.078], [1.6, 4.072, 23.467], [10.325, 0.511, 16.766], [3.35, 2.926, 23.892], [0.542, 2.203, 15.781], [6.528, 7.966, 18.547], [6.847, 1.489, 22.367], [10.423, 6.614, 20.17], [1.646, 6.401, 18.153], [8.601, 4.072, 23.467], [5.334, 0.296, 19.643], [6.788, 1.472, 20.29], [5.232, 4.903, 19.517], [10.349, 1.486, 22.366], [5.099, 5.323, 21.881], [5.077, 3.835, 17.834], [1.37, 10.011, 15.416], [6.695, 5.691, 15.135], [3.877, 0.074, 15.644], [5.125, 3.865, 15.372], [6.156, 9.595, 14.271], [7.812, 5.793, 13.013], [3.348, 2.872, 16.169], [10.472, 7.772, 16.366], [1.847, 5.282, 13.289], [8.573, 2.348, 19.613], [6.306, 10.477, 16.311], [5.032, 6.504, 18.278], [9.929, 9.102, 14.223], [10.494, 0.518, 13.331], [3.444, 3.888, 19.82], [1.905, 6.577, 15.343], [2.431, 1.645, 14.763], [0.875, 7.536, 13.466], [8.503, 6.639, 16.038], [4.954, 1.097, 17.887]]}, "structure_after_r2SCAN": {"cell_angstrom": [10.5, 10.5, 29.0], "elements": "O O O O O Si Si O Si Si Si Si O O O O O O Si O O O Si O Si Si O Si Si O O O O O O Si O O O O Si O O O O Si Si Si O O O Si Si Si O O O O O O O Si O O O Si O O Si Si O O Hf O O O Hf Hf O O O O Hf O O Hf O O Hf O Hf O O O Hf O O O O O Hf Hf O O O O O O O Hf O O O O O O O Hf Hf Hf Hf O O O O O Hf O O Hf Hf O O Hf Hf O O Hf Hf O Hf Hf O O O O O Dy O Lu O O O Lu Lu O Dy O O Dy Dy O Lu O", "tags": "00011101110100101100001110110011101000110001010010101100001001111000111112211211212111211122221112222112222221121112112221112222221211211211122111111111111111111111", "positions_angstrom": [[0.65, 7.372, 8.558], [7.923, 1.244, 8.787], [8.606, 9.774, 5.774], [9.364, 2.427, 11.707], [3.104, 9.967, 10.577], [8.148, 6.169, 9.748], [7.054, 9.508, 6.216], [6.998, 6.39, 10.92], [8.011, 3.039, 9.245], [5.52, 7.065, 11.324], [3.577, 5.791, 7.149], [3.01, 9.319, 15.473], [9.646, 9.429, 8.081], [1.666, 3.479, 5.222], [9.112, 7.463, 10.022], [0.365, 2.667, 7.32], [7.372, 3.68, 13.055], [5.372, 8.633, 11.004], [6.63, 6.561, 6.952], [2.725, 1.775, 6.843], [2.504, 6.864, 6.55], [7.392, 6.573, 8.396], [0.208, 1.722, 12.297], [1.165, 1.213, 11.107], [6.06, 0.499, 13.468], [6.426, 0.661, 8.524], [5.476, 0.436, 9.814], [7.745, 2.505, 12.043], [10.016, 9.482, 6.513], [9.395, 3.806, 5.449], [7.076, 2.833, 10.55], [8.62, 4.617, 9.836], [2.94, 8.319, 16.757], [0.58, 0.2, 6.33], [3.753, 3.294, 13.46], [1.262, 1.297, 7.333], [8.175, 3.65, 7.762], [7.003, 2.709, 5.523], [2.815, 4.136, 11.013], [4.348, 6.253, 10.588], [0.353, 3.848, 6.173], [1.536, 0.612, 8.762], [5.041, 6.431, 7.24], [1.299, 2.804, 12.937], [3.737, 4.37, 6.403], [4.68, 10.114, 10.959], [5.783, 1.675, 5.832], [3.136, 2.977, 5.838], [7.275, 1.015, 12.487], [4.432, 2.27, 5.105], [4.772, 0.355, 12.413], [7.929, 3.869, 6.176], [2.904, 5.585, 10.232], [1.61, -0.022, 10.221], [6.676, 9.743, 7.789], [6.801, 7.912, 6.047], [5.627, 1.62, 7.466], [6.175, 0.134, 5.39], [5.687, 6.766, 12.894], [0.434, 5.36, 6.79], [0.163, 8.031, 6.097], [10.177, 8.425, 9.269], [0.513, 9.277, 10.363], [6.01, 1.578, 14.704], [3.498, 8.174, 14.409], [0.928, 6.899, 7.003], [2.892, 5.455, 8.58], [7.207, 5.324, 6.065], [2.532, 3.858, 12.603], [0.876, 6.273, 12.375], [1.699, 6.437, 10.938], [9.91, 5.68, 12.234], [10.667, 3.539, 17.011], [1.812, 0.008, 21.737], [10.556, 8.113, 23.747], [7.009, 6.633, 20.08], [5.422, 7.249, 14.836], [3.559, 1.424, 22.22], [3.564, 1.056, 19.942], [10.644, 1.42, 20.136], [7.061, 0.055, 23.691], [6.494, 8.111, 16.42], [10.557, 6.673, 22.223], [8.589, 7.464, 14.07], [10.108, 4.179, 19.037], [8.783, 5.598, 19.677], [5.308, 7.788, 21.933], [8.915, 10.216, 15.783], [1.63, 0.196, 19.545], [4.974, 8.801, 19.248], [5.309, 9.261, 23.322], [8.82, 5.259, 21.737], [3.559, 0.055, 23.693], [8.806, 7.785, 21.935], [3.651, 2.47, 18.005], [1.989, 1.024, 17.786], [7.422, 4.142, 19.407], [7.055, 8.114, 23.75], [5.308, 2.539, 21.93], [7.06, 5.304, 23.692], [5.309, 4.01, 23.32], [1.891, 4.991, 19.559], [4.143, 5.821, 15.345], [10.562, 5.304, 23.697], [3.559, 5.306, 23.695], [3.56, 8.115, 23.747], [8.82, 0.008, 21.737], [1.811, 5.258, 21.738], [10.561, 0.053, 23.695], [0.333, 7.839, 18.248], [1.988, 8.706, 19.315], [8.809, 2.536, 21.935], [3.432, 6.324, 20.094], [10.484, 9.814, 18.329], [1.896, 3.742, 17.948], [1.808, 7.786, 21.936], [8.73, 7.062, 18.151], [3.521, 7.614, 18.563], [3.557, 6.675, 22.222], [7.056, 6.675, 22.223], [1.809, 9.26, 23.322], [7.119, 9.849, 18.399], [9.387, 1.997, 17.491], [10.172, 5.079, 15.943], [5.314, 0.012, 21.736], [10.561, 2.863, 23.744], [8.809, 9.259, 23.322], [7.057, 2.865, 23.746], [1.812, 2.536, 21.933], [1.811, 4.009, 23.322], [10.501, 0.483, 16.655], [3.561, 2.864, 23.746], [0.736, 2.169, 15.688], [6.719, 7.928, 18.44], [7.058, 1.426, 22.221], [10.628, 6.57, 20.024], [1.836, 6.354, 17.985], [8.812, 4.01, 23.321], [5.534, 0.249, 19.509], [6.983, 1.438, 20.15], [5.437, 4.857, 19.364], [10.56, 1.423, 22.22], [5.31, 5.26, 21.736], [5.292, 3.797, 17.674], [1.494, 9.975, 15.265], [6.847, 5.657, 15.064], [4.0, 0.047, 15.495], [5.294, 3.83, 15.257], [6.301, 9.563, 14.186], [7.888, 5.755, 12.962], [3.527, 2.837, 16.055], [10.62, 7.765, 16.243], [1.93, 5.256, 13.247], [8.781, 2.306, 19.497], [6.59, 10.438, 16.215], [5.233, 6.464, 18.138], [10.036, 9.073, 14.142], [10.414, 0.538, 13.29], [3.66, 3.844, 19.669], [2.012, 6.543, 15.288], [2.616, 1.616, 14.657], [0.969, 7.511, 13.417], [8.673, 6.599, 15.945], [5.178, 1.059, 17.752]]}, "notes_on_the_results": {"known_limit": "Where our DFT code holds a lanthanide's 4f shell in the core, it uses pslibrary's PAW files with an added f projector. That projector was set by agreement with VASP, so a repeat in VASP isn't wholly independent. "}, "run_times": ["melt and quench of 2 cells with the learned potential PET-MAD, 64 runs (164 atoms): 3,044 to 5,144 s each on 4 vCPUs (AMD EPYC).", "r²SCAN relaxation in our DFT code, 128 runs (164 atoms): 127 to 1,263 s each on 16 vCPUs (AMD EPYC, Intel Xeon).", "HSE06 single point in our DFT code, 4 runs (164 atoms): 567 to 900 s each on 16 vCPUs (AMD EPYC)."]}